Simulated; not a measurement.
{"material": "amorphous Y₀.₆Zr₀.₄O₁.₇ on Si", "family": "amorphous insulators on silicon, germanium and other cubic channels", "design": {"channel": "Si", "host": "Y", "guest": "Zr", "share": 0.4, "nitrogen": 0}, "what": "one periodic stack of amorphous Y₀.₆Zr₀.₄O₁.₇ and Si(001), with two interfaces", "formula": "Y24Zr16O84Si88", "method": "A stack is periodic, with two abrupt interfaces on Si(001), and has no native oxide, interlayer, hydrogen or fixed charge. The insulator has just enough extra anions to take the electrons of the faces' cut bonds. The insulator was melted and quenched between the faces by the learned potential PET-MAD, with every mass set to 25 u, under restraints that keep the channel whole, its back bonds free of anions, the anions apart and the film unpolarised. Then r²SCAN relaxed it for up to about eight steps at one k-point, with the channel's inner planes held, and lined up the two sides by the potentials at their atoms. The insulator's edges are medians over 6 cells of the glass alone, which PET-MAD quenched and r²SCAN relaxed. They are from PBE0 with 1/ε∞ of exact exchange, in one snapshot of PET-MAD's zero-point and 300 K vibrations. The channel's edges are HSE06's at r²SCAN's lattice, with the valence edge raised as spin–orbit coupling raises r²SCAN's. The code is our DFT code, but for the channel's lattice and spin–orbit shift and the glass's ε∞, which are VASP's.", "check_against_measurements": {"summary": "This method failed its check, against internal photoemission from one group on 12 channels and photoemission from seven groups on silicon. Between channels, a change in the insulator's conduction edge over the channel's valence edge was 0.68 eV off (root mean square), where 0.5 was allowed and predicting no change gives 0.70. A change of insulator was 0.69 eV off for electrons, against 0.64, and 0.87 for holes, against 0.92. Without silica, both were about twice as far off as predicting no change. Against internal photoemission, the conduction edges of insulators other than silica lay 0.5 eV too low on silicon, on average, and 0.5 eV too high on germanium. Barriers for holes were 0.7 eV too high on average, and Al₂O₃'s and HfO₂'s on silicon 0.9 to 2.3 eV too high. Nine of the alloy channels weren't compared, SiGe among them. The channel's gap, which the barrier for electrons subtracts, is unchecked, as are the density, the permittivity and the bonds.", "properties": {}}, "caveats": ["The potential feels no long-range field, and it sets where the ions near the interface end up, and so the interface's dipole. Melting eight pairs again in r²SCAN moved their mean barriers by up to 0.7 eV, and the standard errors leave that out.", "A stack has a gap if r²SCAN gives it over 0.3 eV at its one k-point. The others are averaged in, and the mean is unsound if they are the majority.", "By our own rule, a cell is partly crystallised if its cations' strongest Bragg peak is over half a perfect crystal's. Glassy ones have 0.15 to 0.4 of it, and some lie between.", "The hybrid's gaps of these glasses can miss those of real films by about 2 eV either way. Silica's is 9.9 eV against a measured 8.9 (Afanas'ev and Stesmans, 2000)."], "against_photoemission": "This very pair wasn't compared. In the check's Y₂O₃ on Si, the insulator's conduction edge over the channel's valence edge is 0.13 eV below the median of 2 series of measurements (whose values span 0.4 eV), and the barrier for holes is 0.14 eV below the median of 2 series of measurements (whose values span 0.8 eV). This design may miss by another amount.", "this_stack": {"electron_barrier_ev": 1.472, "hole_barrier_ev": 3.24, "r2scan_gap_at_one_k_point_ev": 1.107}, "mean_of_all_stacks": {"electron_barrier_ev": 1.809, "hole_barrier_ev": 2.905, "percent_with_a_gap": 90.0}, "partly_crystallised": false, "strongest_bragg_peak_of_the_cations": 0.242, "mean_atom_of_the_channel_faces": {"bonds_to_insulator_anions": 2.0, "bonds_to_insulator_cations": 0.0, "bonds_along_the_face": 0.0, "share_with_under_four_bonds": 0.0}, "largest_force_left_ev_angstrom": 0.074, "quench_ps": 13.8, "structure_from_learned_potential": {"lattice_angstrom": [[10.88, 0.0, 0.0], [0.0, 10.88, 0.0], [0.0, 0.0, 30.6]], "sites_fractional": [["Si", 0.0058, 0.0177, 0.442], ["Si", 0.237, 0.2212, 0.445], ["Si", 0.025, 0.512, 0.4484], ["Si", 0.2235, 0.731, 0.45], ["Si", 0.5559, 0.0048, 0.4545], ["Si", 0.7438, 0.2365, 0.4483], ["Si", 0.5183, 0.5099, 0.4501], ["Si", 0.7289, 0.7125, 0.4439], ["Si", 0.1335, 0.3726, 0.4028], ["Si", 0.389, 0.1091, 0.4076], ["Si", 0.121, 0.8704, 0.4022], ["Si", 0.3745, 0.6239, 0.4061], ["Si", 0.626, 0.373, 0.4035], ["Si", 0.8729, 0.1309, 0.3985], ["Si", 0.6326, 0.8672, 0.4011], ["Si", 0.877, 0.6103, 0.4012], ["Si", 0.0028, 0.2547, 0.3561], ["Si", 0.2536, 0.997, 0.3587], ["Si", 0.9962, 0.7466, 0.3569], ["Si", 0.2538, 0.5018, 0.3576], ["Si", 0.4991, 0.2456, 0.359], ["Si", 0.7508, 0.9984, 0.3556], ["Si", 0.4958, 0.7496, 0.3579], ["Si", 0.7484, 0.4934, 0.356], ["Si", 0.125, 0.125, 0.3111], ["Si", 0.375, 0.375, 0.3111], ["Si", 0.125, 0.625, 0.3111], ["Si", 0.375, 0.875, 0.3111], ["Si", 0.625, 0.125, 0.3111], ["Si", 0.875, 0.375, 0.3111], ["Si", 0.625, 0.625, 0.3111], ["Si", 0.875, 0.875, 0.3111], ["Si", 0.0, 0.0, 0.2667], ["Si", 0.25, 0.25, 0.2667], ["Si", 0.0, 0.5, 0.2667], ["Si", 0.25, 0.75, 0.2667], ["Si", 0.5, 0.0, 0.2667], ["Si", 0.75, 0.25, 0.2667], ["Si", 0.5, 0.5, 0.2667], ["Si", 0.75, 0.75, 0.2667], ["Si", 0.125, 0.375, 0.2222], ["Si", 0.375, 0.125, 0.2222], ["Si", 0.125, 0.875, 0.2222], ["Si", 0.375, 0.625, 0.2222], ["Si", 0.625, 0.375, 0.2222], ["Si", 0.875, 0.125, 0.2222], ["Si", 0.625, 0.875, 0.2222], ["Si", 0.875, 0.625, 0.2222], ["Si", 0.0, 0.25, 0.1778], ["Si", 0.25, 0.0, 0.1778], ["Si", 0.0, 0.75, 0.1778], ["Si", 0.25, 0.5, 0.1778], ["Si", 0.5, 0.25, 0.1778], ["Si", 0.75, 0.0, 0.1778], ["Si", 0.5, 0.75, 0.1778], ["Si", 0.75, 0.5, 0.1778], ["Si", 0.125, 0.125, 0.1333], ["Si", 0.375, 0.375, 0.1333], ["Si", 0.125, 0.625, 0.1333], ["Si", 0.375, 0.875, 0.1333], ["Si", 0.625, 0.125, 0.1333], ["Si", 0.875, 0.375, 0.1333], ["Si", 0.625, 0.625, 0.1333], ["Si", 0.875, 0.875, 0.1333], ["Si", 0.0003, 0.0032, 0.0901], ["Si", 0.2485, 0.2493, 0.0871], ["Si", 0.0082, 0.4967, 0.0889], ["Si", 0.2447, 0.7533, 0.0889], ["Si", 0.5027, 0.0004, 0.088], ["Si", 0.7427, 0.2557, 0.0881], ["Si", 0.5034, 0.4985, 0.0874], ["Si", 0.7462, 0.7517, 0.088], ["Si", 0.1278, 0.3741, 0.0396], ["Si", 0.377, 0.1236, 0.0435], ["Si", 0.128, 0.8889, 0.0441], ["Si", 0.3685, 0.6223, 0.0468], ["Si", 0.6264, 0.3786, 0.0377], ["Si", 0.8717, 0.1275, 0.0482], ["Si", 0.6249, 0.8793, 0.0404], ["Si", 0.8852, 0.6297, 0.0483], ["Si", 0.9774, 0.2575, 0.0008], ["Si", 0.272, 0.9875, 0.9955], ["Si", 0.987, 0.7768, 0.0041], ["Si", 0.2773, 0.4834, 0.9956], ["Si", 0.4749, 0.2613, 0.9957], ["Si", 0.7749, 0.9937, 0.9991], ["Si", 0.467, 0.7684, 0.0043], ["Si", 0.7949, 0.4875, 0.0015], ["O", 0.3839, 0.8626, 0.877], ["O", 0.974, 0.4697, 0.4967], ["Zr", 0.721, 0.0811, 0.8159], ["O", 0.5911, 0.3194, 0.6549], ["O", 0.9572, 0.9916, 0.4921], ["Zr", 0.3991, 0.0651, 0.6111], ["Y", 0.6399, 0.4904, 0.8265], ["O", 0.1475, 0.8735, 0.7505], ["O", 0.5965, 0.1659, 0.7605], ["O", 0.4565, 0.3942, 0.8222], ["Zr", 0.2135, 0.7078, 0.7036], ["O", 0.5237, 0.1753, 0.581], ["O", 0.985, 0.8179, 0.8107], ["O", 0.1322, 0.9248, 0.5734], ["Y", 0.1358, 0.0868, 0.5275], ["Zr", 0.1857, 0.9857, 0.6937], ["Y", 0.4896, 0.7905, 0.8131], ["Y", 0.1329, 0.2433, 0.6222], ["O", 0.6404, 0.7046, 0.8542], ["O", 0.1223, 0.1163, 0.4538], ["O", 0.2735, 0.1581, 0.5751], ["O", 0.3571, 0.8608, 0.9841], ["O", 0.4626, 0.4395, 0.4915], ["O", 0.3312, 0.0943, 0.8206], ["O", 0.3256, 0.852, 0.6845], ["O", 0.0368, 0.4155, 0.5928], ["Y", 0.6775, 0.237, 0.91], ["O", 0.0097, 0.1835, 0.957], ["Zr", 0.251, 0.7943, 0.562], ["O", 0.2932, 0.1142, 0.6621], ["O", 0.6142, 0.9378, 0.7912], ["O", 0.5906, 0.5989, 0.6485], ["Zr", 0.6937, 0.4639, 0.6123], ["O", 0.3269, 0.5557, 0.7028], ["Y", 0.939, 0.8005, 0.732], ["O", 0.7395, 0.1635, 0.6869], ["O", 0.2667, 0.2475, 0.4961], ["O", 0.0506, 0.7258, 0.9606], ["O", 0.3966, 0.8932, 0.5885], ["O", 0.5855, 0.8002, 0.7038], ["O", 0.7784, 0.7295, 0.7698], ["Y", 0.4401, 0.4555, 0.653], ["O", 0.8072, 0.2757, 0.4945], ["Zr", 0.3886, 0.5114, 0.7651], ["Y", 0.4809, 0.7844, 0.6442], ["Y", 0.283, 0.4514, 0.8713], ["O", 0.0846, 0.8311, 0.6713], ["O", 0.7423, 0.3681, 0.7835], ["O", 0.8645, 0.6527, 0.691], ["O", 0.0569, 0.0219, 0.8745], ["O", 0.5415, 0.6133, 0.7818], ["Zr", 0.6758, 0.1543, 0.6208], ["O", 0.1122, 0.6316, 0.4635], ["O", 0.9796, 0.422, 0.7647], ["Zr", 0.6667, 0.3176, 0.72], ["Zr", 0.1664, 0.5398, 0.6052], ["O", 0.8144, 0.5192, 0.5661], ["O", 0.8646, 0.0664, 0.7728], ["O", 0.0491, 0.0731, 0.6534], ["O", 0.4225, 0.6053, 0.8806], ["Y", 0.7725, 0.9417, 0.5258], ["O", 0.0399, 0.4105, 0.8797], ["O", 0.649, 0.124, 0.4617], ["O", 0.816, 0.2263, 0.8559], ["O", 0.567, 0.1513, 0.8561], ["Y", 0.6734, 0.6284, 0.7176], ["Zr", 0.812, 0.7654, 0.8329], ["Y", 0.093, 0.212, 0.8932], ["Zr", 0.9042, 0.3456, 0.5465], ["O", 0.7569, 0.0548, 0.9506], ["O", 0.8523, 0.5485, 0.8443], ["O", 0.8766, 0.366, 0.9868], ["O", 0.5101, 0.1928, 0.95], ["O", 0.173, 0.6611, 0.8774], ["O", 0.6389, 0.4282, 0.8965], ["O", 0.284, 0.26, 0.8892], ["Y", 0.9124, 0.9439, 0.9129], ["O", 0.0562, 0.2334, 0.8176], ["O", 0.5731, 0.9396, 0.5014], ["O", 0.3473, 0.3085, 0.7523], ["O", 0.1105, 0.665, 0.5614], ["O", 0.2883, 0.3942, 0.6077], ["O", 0.8818, 0.884, 0.9876], ["Y", 0.931, 0.1405, 0.7055], ["O", 0.2699, 0.7905, 0.4965], ["O", 0.5373, 0.443, 0.5842], ["O", 0.0693, 0.6375, 0.7417], ["O", 0.861, 0.8102, 0.5705], ["Y", 0.9459, 0.9137, 0.6224], ["O", 0.115, 0.11, 0.7394], ["Zr", 0.4454, 0.2164, 0.798], ["O", 0.3217, 0.7016, 0.7727], ["Y", 0.9214, 0.6595, 0.5321], ["O", 0.2262, 0.486, 0.8024], ["O", 0.5555, 0.0133, 0.6496], ["O", 0.5394, 0.4487, 0.7241], ["Y", 0.635, 0.6164, 0.9176], ["O", 0.7911, 0.4302, 0.6896], ["O", 0.3176, 0.6666, 0.6118], ["Y", 0.1487, 0.3061, 0.7583], ["Zr", 0.9681, 0.5007, 0.7029], ["O", 0.8502, 0.9431, 0.6905], ["O", 0.7894, 0.9507, 0.8554], ["O", 0.6245, 0.6147, 0.4624], ["Y", 0.062, 0.0179, 0.8031], ["O", 0.3784, 0.374, 0.9864], ["O", 0.05, 0.3214, 0.6889], ["O", 0.2485, 0.5439, 0.9482], ["O", 0.78, 0.2987, 0.5958], ["Y", 0.1465, 0.6884, 0.8055], ["Y", 0.4085, 0.3221, 0.5457], ["Y", 0.9851, 0.5921, 0.9103], ["O", 0.8742, 0.7529, 0.8966], ["Y", 0.6561, 0.979, 0.7158], ["O", 0.1077, 0.5779, 0.6638], ["Y", 0.3821, 0.0816, 0.8926], ["Zr", 0.3232, 0.7215, 0.9127], ["O", 0.7885, 0.0374, 0.5916], ["Zr", 0.9151, 0.3719, 0.8245], ["O", 0.7955, 0.5672, 0.9563], ["O", 0.8008, 0.7663, 0.4866], ["O", 0.0138, 0.1995, 0.5613], ["O", 0.2494, 0.0439, 0.9478], ["O", 0.4958, 0.7004, 0.9579]]}, "structure_after_r2scan": {"lattice_angstrom": [[10.88, 0.0, 0.0], [0.0, 10.88, 0.0], [0.0, 0.0, 30.6]], "sites_fractional": [["Si", 0.0042, 0.0201, 0.4401], ["Si", 0.2341, 0.2232, 0.4432], ["Si", 0.0211, 0.5161, 0.4473], ["Si", 0.2214, 0.7346, 0.4481], ["Si", 0.5514, 0.008, 0.4516], ["Si", 0.7429, 0.2375, 0.446], ["Si", 0.5156, 0.5132, 0.4481], ["Si", 0.7254, 0.7169, 0.4419], ["Si", 0.1297, 0.3747, 0.4023], ["Si", 0.3874, 0.1128, 0.4065], ["Si", 0.1188, 0.8721, 0.401], ["Si", 0.3726, 0.6272, 0.4052], ["Si", 0.6241, 0.3748, 0.4028], ["Si", 0.8723, 0.1328, 0.397], ["Si", 0.6289, 0.8699, 0.3994], ["Si", 0.8749, 0.6138, 0.4005], ["Si", 0.003, 0.2551, 0.3551], ["Si", 0.253, 0.998, 0.358], ["Si", 0.9959, 0.7466, 0.356], ["Si", 0.2528, 0.5024, 0.3572], ["Si", 0.4995, 0.2467, 0.3581], ["Si", 0.7505, 0.9987, 0.3548], ["Si", 0.4952, 0.7491, 0.3567], ["Si", 0.7482, 0.4941, 0.3556], ["Si", 0.125, 0.125, 0.3111], ["Si", 0.375, 0.375, 0.3111], ["Si", 0.125, 0.625, 0.3111], ["Si", 0.375, 0.875, 0.3111], ["Si", 0.625, 0.125, 0.3111], ["Si", 0.875, 0.375, 0.3111], ["Si", 0.625, 0.625, 0.3111], ["Si", 0.875, 0.875, 0.3111], ["Si", 0.0, 0.0, 0.2667], ["Si", 0.25, 0.25, 0.2667], ["Si", 0.0, 0.5, 0.2667], ["Si", 0.25, 0.75, 0.2667], ["Si", 0.5, 0.0, 0.2667], ["Si", 0.75, 0.25, 0.2667], ["Si", 0.5, 0.5, 0.2667], ["Si", 0.75, 0.75, 0.2667], ["Si", 0.125, 0.375, 0.2222], ["Si", 0.375, 0.125, 0.2222], ["Si", 0.125, 0.875, 0.2222], ["Si", 0.375, 0.625, 0.2222], ["Si", 0.625, 0.375, 0.2222], ["Si", 0.875, 0.125, 0.2222], ["Si", 0.625, 0.875, 0.2222], ["Si", 0.875, 0.625, 0.2222], ["Si", 0.0, 0.25, 0.1778], ["Si", 0.25, 0.0, 0.1778], ["Si", 0.0, 0.75, 0.1778], ["Si", 0.25, 0.5, 0.1778], ["Si", 0.5, 0.25, 0.1778], ["Si", 0.75, 0.0, 0.1778], ["Si", 0.5, 0.75, 0.1778], ["Si", 0.75, 0.5, 0.1778], ["Si", 0.125, 0.125, 0.1333], ["Si", 0.375, 0.375, 0.1333], ["Si", 0.125, 0.625, 0.1333], ["Si", 0.375, 0.875, 0.1333], ["Si", 0.625, 0.125, 0.1333], ["Si", 0.875, 0.375, 0.1333], ["Si", 0.625, 0.625, 0.1333], ["Si", 0.875, 0.875, 0.1333], ["Si", 0.9996, 0.0029, 0.0901], ["Si", 0.2473, 0.2504, 0.0865], ["Si", 0.0077, 0.4972, 0.0883], ["Si", 0.2451, 0.7532, 0.0885], ["Si", 0.501, 0.0012, 0.0878], ["Si", 0.7426, 0.256, 0.0881], ["Si", 0.5016, 0.4995, 0.087], ["Si", 0.7464, 0.7513, 0.0874], ["Si", 0.1249, 0.3738, 0.0377], ["Si", 0.3757, 0.1244, 0.0427], ["Si", 0.127, 0.8889, 0.0438], ["Si", 0.3674, 0.6226, 0.0451], ["Si", 0.6245, 0.3788, 0.0374], ["Si", 0.8701, 0.1265, 0.0483], ["Si", 0.6209, 0.8782, 0.0397], ["Si", 0.8857, 0.6295, 0.0469], ["Si", 0.9727, 0.2532, 0.9994], ["Si", 0.2695, 0.9885, 0.9951], ["Si", 0.9848, 0.7813, 0.0027], ["Si", 0.2749, 0.4854, 0.9938], ["Si", 0.4718, 0.2646, 0.995], ["Si", 0.7695, 0.9955, 0.9994], ["Si", 0.4638, 0.7684, 0.0017], ["Si", 0.7947, 0.4833, 0.0014], ["O", 0.3706, 0.8757, 0.8765], ["O", 0.9668, 0.4778, 0.4956], ["Zr", 0.7052, 0.0879, 0.8167], ["O", 0.5799, 0.3313, 0.6536], ["O", 0.952, 0.9975, 0.4898], ["Zr", 0.3857, 0.0748, 0.6113], ["Y", 0.6208, 0.5044, 0.8273], ["O", 0.1311, 0.8831, 0.748], ["O", 0.5842, 0.1787, 0.76], ["O", 0.4425, 0.4071, 0.8213], ["Zr", 0.1998, 0.7196, 0.7034], ["O", 0.51, 0.1848, 0.5805], ["O", 0.973, 0.8245, 0.8095], ["O", 0.12, 0.9336, 0.5712], ["Y", 0.1264, 0.0965, 0.5266], ["Zr", 0.1691, 0.9955, 0.6923], ["Y", 0.4719, 0.7981, 0.8148], ["Y", 0.1214, 0.2538, 0.6213], ["O", 0.6293, 0.7116, 0.8518], ["O", 0.122, 0.1165, 0.4519], ["O", 0.2616, 0.1684, 0.5744], ["O", 0.3518, 0.8602, 0.9823], ["O", 0.4575, 0.4442, 0.4895], ["O", 0.3206, 0.1063, 0.8193], ["O", 0.3106, 0.8636, 0.6829], ["O", 0.0239, 0.4264, 0.5917], ["Y", 0.6709, 0.2559, 0.9103], ["O", 0.0007, 0.1802, 0.9547], ["Zr", 0.2394, 0.8031, 0.5605], ["O", 0.2769, 0.1261, 0.6615], ["O", 0.5947, 0.9503, 0.7919], ["O", 0.579, 0.6096, 0.6473], ["Zr", 0.6814, 0.4732, 0.6113], ["O", 0.3168, 0.5706, 0.7012], ["Y", 0.9248, 0.8097, 0.7301], ["O", 0.7248, 0.1732, 0.6859], ["O", 0.2623, 0.2514, 0.4943], ["O", 0.0447, 0.7427, 0.9563], ["O", 0.3832, 0.9042, 0.5874], ["O", 0.5743, 0.812, 0.7019], ["O", 0.762, 0.7478, 0.7679], ["Y", 0.4284, 0.4669, 0.6518], ["O", 0.803, 0.28, 0.4924], ["Zr", 0.3748, 0.5226, 0.7639], ["Y", 0.4679, 0.7955, 0.6433], ["Y", 0.2705, 0.4625, 0.8706], ["O", 0.0701, 0.8408, 0.669], ["O", 0.727, 0.3885, 0.7822], ["O", 0.8502, 0.6608, 0.69], ["O", 0.0433, 0.03, 0.8727], ["O", 0.5265, 0.6254, 0.78], ["Zr", 0.6622, 0.1639, 0.6201], ["O", 0.1138, 0.6319, 0.4609], ["O", 0.9673, 0.4296, 0.7634], ["Zr", 0.6529, 0.329, 0.7194], ["Zr", 0.1544, 0.55, 0.6043], ["O", 0.8009, 0.5271, 0.5643], ["O", 0.8442, 0.0763, 0.7706], ["O", 0.0334, 0.0846, 0.6516], ["O", 0.403, 0.6249, 0.8727], ["Y", 0.7639, 0.9525, 0.5229], ["O", 0.027, 0.4195, 0.8782], ["O", 0.652, 0.1218, 0.4591], ["O", 0.8025, 0.2399, 0.8548], ["O", 0.557, 0.1673, 0.8555], ["Y", 0.6587, 0.6393, 0.7171], ["Zr", 0.8019, 0.77, 0.8313], ["Y", 0.0792, 0.2207, 0.8911], ["Zr", 0.8924, 0.3543, 0.5455], ["O", 0.7503, 0.0549, 0.9505], ["O", 0.8504, 0.5685, 0.8411], ["O", 0.8691, 0.3587, 0.9849], ["O", 0.5051, 0.1995, 0.9481], ["O", 0.1583, 0.6686, 0.8768], ["O", 0.6357, 0.4483, 0.8962], ["O", 0.2705, 0.2691, 0.8874], ["Y", 0.9033, 0.9487, 0.9134], ["O", 0.0383, 0.2422, 0.8159], ["O", 0.5656, 0.944, 0.499], ["O", 0.3354, 0.3199, 0.7512], ["O", 0.0993, 0.6735, 0.5597], ["O", 0.2763, 0.4045, 0.6067], ["O", 0.8769, 0.8865, 0.9874], ["Y", 0.9166, 0.1531, 0.7041], ["O", 0.2626, 0.7969, 0.4949], ["O", 0.5253, 0.4542, 0.5828], ["O", 0.0546, 0.6466, 0.7405], ["O", 0.8507, 0.8205, 0.5685], ["Y", 0.9309, 0.9249, 0.6211], ["O", 0.0975, 0.119, 0.7382], ["Zr", 0.4338, 0.2282, 0.7977], ["O", 0.3038, 0.711, 0.7717], ["Y", 0.9091, 0.6673, 0.5313], ["O", 0.2113, 0.4933, 0.801], ["O", 0.5418, 0.0248, 0.6491], ["O", 0.5252, 0.46, 0.7223], ["Y", 0.6536, 0.6409, 0.9182], ["O", 0.781, 0.4359, 0.6887], ["O", 0.3057, 0.6763, 0.61], ["Y", 0.137, 0.3137, 0.7577], ["Zr", 0.9564, 0.5098, 0.7018], ["O", 0.8369, 0.9535, 0.6888], ["O", 0.7838, 0.958, 0.8535], ["O", 0.6219, 0.6183, 0.4601], ["Y", 0.0398, 0.0268, 0.8019], ["O", 0.3763, 0.377, 0.9836], ["O", 0.0398, 0.3316, 0.6877], ["O", 0.2461, 0.5474, 0.946], ["O", 0.7665, 0.3069, 0.5938], ["Y", 0.131, 0.6914, 0.8052], ["Y", 0.3978, 0.3313, 0.5446], ["Y", 0.9757, 0.6017, 0.9094], ["O", 0.8423, 0.7557, 0.8993], ["Y", 0.6447, 0.9898, 0.7166], ["O", 0.0954, 0.5883, 0.6629], ["Y", 0.3734, 0.0936, 0.8926], ["Zr", 0.3135, 0.7315, 0.9114], ["O", 0.7725, 0.0464, 0.5898], ["Zr", 0.9015, 0.3836, 0.8232], ["O", 0.8015, 0.562, 0.9557], ["O", 0.7942, 0.7745, 0.4846], ["O", 0.0034, 0.2096, 0.56], ["O", 0.2468, 0.0472, 0.9476], ["O", 0.4938, 0.7062, 0.9538]]}, "definitions": "The barrier for holes is the channel's valence edge less the insulator's, and that for electrons is the insulator's conduction edge less the channel's. By our own rule, the glass's valence edge passes over one filled level for every 20 anions, which in oxides usually puts it 0.2 to 0.7 eV under the highest, and with nitrogen can put it further. Its conduction edge passes over up to as many empty levels that are spread over fewer than ten atoms.", "run_times": ["r²SCAN and HSE06 on the channel's crystal in our DFT code (8 atoms): 26 s on 16 vCPUs (Intel Xeon).", "melt, quench and vibrations of the glass with PET-MAD, 6 runs (100 atoms): 1,414 to 1,990 s each on 4 vCPUs (AMD EPYC).", "r²SCAN relaxation of the glass in our DFT code, 6 runs (100 atoms): 198 to 527 s each on 16 vCPUs (AMD EPYC, Intel Xeon).", "levels of the glass in our DFT code, once with HSE06 and twice with dielectric-dependent PBE0, 6 runs (100 atoms): 188 to 588 s each on 16 vCPUs (AMD EPYC, Intel Xeon).", "melt and quench of the insulator on the channel with PET-MAD, 10 runs (212 atoms): 784 to 1,228 s each on 16 vCPUs (AMD EPYC, Intel Xeon).", "r²SCAN relaxation of the stack in our DFT code, 10 runs (212 atoms): 115 to 446 s each on 16 vCPUs (AMD EPYC, Intel Xeon)."]}